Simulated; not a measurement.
{"subject": "A step of wet etching: the Ge–Si bond of GeH–Si at a corner of a ten-atom cage cut from silicon and capped with H, as on a (111) face, with Si elsewhere, attacked in water by HO₂⁻, as an oxidant, with 3 further water molecules", "context": "The cluster is a free molecule that stands for one site of SiGe, with no lattice to hold it. The etchant is met in the SC-1 clean. Clusters and etchants are crossed systematically, so this needn't be a workable etch, and one step's rate isn't a film's etch rate.", "cluster_smiles": "[SiH2]1[SiH]2[SiH2][SiH]3[SiH2][SiH]1[SiH2][GeH:1]([SiH2]2)[SiH2:2]3", "etchant_smiles": "[O-:3][OH:4]", "numbered_atoms": "1 is the centre, 2 leaves it, and 3 or an atom like it attacks, and parts from 4. Protons on N, O, S and halogens are free to move, so the names are of the starting forms.", "total_charge": -1, "method": {"search": "A learned potential (OrbMol-v2), with a correction for the solvent that we fitted to DFT, searched at random for the complexes, intermediates and saddles, with protons passing directly or by way of the other molecules. It kept only paths on which the named etchant breaks the named bond, though a water may bind the centre too, and which leave the cluster's other bonds whole. So an attack by another of the molecules, on another bond or on a capping group may be faster. Most of that search ran on a quicker network that we taught to copy the potential, which then refined the lowest. All structures are closed shells, so no path by way of radicals, or of the solid's own electrons and holes, was searched.", "structures_and_vibrations": "B3LYP-D4 in PySCF, in a C-PCM continuum of water with SMD's radii (but at least 2 Å for metals), then converged the lowest candidates, followed each saddle downhill to both its ends by relaxations in short steps, and gave the vibrations, by differences of its forces. Its basis is def2-SVP on H to F, and def2-TZVP on heavier atoms without the main groups' f functions, with diffuse functions on N, chalcogens and halogens. Every structure, vibration and energy here is from DFT or beyond. ", "energies": "Final energies are single points by PySCF, in the def2-TZVPD basis with density fitting, in SMD's continuum of water at 25 °C, with SMD18's radii for Br and I and at least 2 Å for each metal. Elements past Kr have def2's scalar-relativistic core potentials, and there is no other relativity, no spin–orbit coupling and no counterpoise correction. The second continuum is C-PCM, with 1.2 times the van der Waals radii (1.32 Å for H, and at least 2.4 Å for metals) and no surface tensions. The values in a vacuum are on the same structures. There most ions with two or more negative charges don't bind their last electrons, which only the basis holds in.", "charges_and_bond_orders": "Charges, Wiberg's bond orders (both in intrinsic atomic orbitals) and frontier levels are ωB97M-V's in SMD. Atoms are numbered by their lines in that point's own structure, and angles are in degrees.", "free_energies": "A free energy adds to each method's energy the zero-point and thermal terms of a rigid rotor and harmonic oscillator, with Grimme's free-rotor entropy for soft modes, at 1 mol/L. Each state is the lowest arrangement that was found for it, with no symmetry number or entropy of conformers, so values are for one bond. Changes of conformer and of hydrogen bonds, the moves of protons away from an intermediate's centre or within the reactants' and products' complexes, and a metal's uptake of water are all taken to be fast.", "barriers_and_rates": "The barrier is the largest rise in free energy along the path, from the separate reactants, their complex, or any intermediate that is reached before that rise's top. B3LYP-D4, with estimated thermal terms, judges which minima off the path are so reached. But where such a minimum seemed deep enough to raise the barrier, and its way in lay within about 30 kJ/mol of that top, ωB97M-V at 25 °C settles it for all methods. Every method's barrier is along the path that is lowest by ωB97M-V, which needn't be its own lowest. Rates are Eyring's, with no tunnelling or recrossing. The continuum is that of pure water at 25 °C at every temperature, which is a rough stand-in for a hot or concentrated bath, and its own entropy is counted in the energy. Bringing molecules together costs a gas's entropy here, so a barrier from the separate reactants probably grows too fast with temperature, by roughly 15 kJ/mol in 100 K, and these rates give no reliable activation energy."}, "known_errors": "These calculations missed their check against measurements, in every method. On 31 measured rates of molecules in water, ωB97M-V's barriers are 13 kJ/mol (17%) off on average, which is over a hundredfold in rate. It orders 49 of 53 clearly different pairs of molecules' rates rightly, but its differences are about as far off as the measured ones are large. Against 19 etch rates of Si, Ge and their compounds, each taken as one site's barrier, it's 27 kJ/mol (30%) off, and orders only 16 of 21 clear pairs rightly, so it doesn't predict selectivities. Its 22 activation energies are 30 kJ/mol (51%) too low on average. No molecule tested an oxidation, fluoride's attack on Si, or any bond of Si or Ge but Si–O, and nothing tested HfO₂, ZrO₂, a low-k film or any III–V compound but AlN. For bonds of Ge, ωB97M-V rightly makes SiGe slower than Si in TMAH, but with a barrier 40 kJ/mol (46%) too high. That of Ge in H₂O₂ is 57 (83%) too high, which wrongly makes it slower than Si there, though it really etches far faster. In our oxidations by peroxides, ωB97M-V is on average 14 kJ/mol (about 12% of the barrier) above CCSD(T) at 100 highest saddles whose O–O is over 1.7 Å, by up to 49, but on average level with it at 292 shorter ones. So a barrier with a long O–O is probably too high, and its choice between two mechanisms with unlike O–O lengths is unreliable. The products' complex is the lowest oxidised form that was found, which may lie further steps beyond the last saddle. In our own tests, three new searches in place of the one, with an earlier and less thorough way of following them up, moved 102 barriers by 4 kJ/mol (6%) on average, 13 of them by over 10, and by at most 26. Converging and vibrating the structures again in a triple-zeta basis on every atom moved 21 smaller cases' barriers by 1.2 kJ/mol (1.4%) on average, and by at most 4. The forces leave out the grid's response. Adding it, on a finer grid, moved 34 structures' free energies by 0.3 kJ/mol on average (0.4% of a typical barrier), and by at most 3.", "separate_reactants": {"about": "The zero of every level is the cluster alone at 1 mol/L, and the etchant together with its waters at 1 mol/L, each in the continuum. The etchant's waters are arranged as in a further search, for forms with fewer hydrogen bonds, whose softer vibrations lower the free energy. ", "cluster": {"centre": "Ge8", "centre's_charge": -0.1, "centre's_neighbours": [{"atoms": "Ge8–Si10", "group": "SiH₂(Si), which leaves", "length_ang": 2.395, "bond_order": 0.99, "charge": 0.28}, {"atoms": "Ge8–Si7", "group": "SiH₂(Si)", "length_ang": 2.395, "bond_order": 0.99, "charge": 0.28, "angle_from_the_leaving_atom": 109}, {"atoms": "Ge8–Si9", "group": "SiH₂(Si)", "length_ang": 2.395, "bond_order": 0.99, "charge": 0.28, "angle_from_the_leaving_atom": 109}, {"atoms": "Ge8–H22", "group": "H", "length_ang": 1.548, "bond_order": 0.96, "charge": -0.04, "angle_from_the_leaving_atom": 110}], "highest_filled_eV": -9.39, "lowest_empty_eV": 0.417}, "etchant_with_its_waters": {"molecules": "HO₂⁻ + 3 H₂O", "highest_filled_eV": -8.871, "imaginary_modes_counted_as_real_per_cm": ["54i"]}}, "mechanism": "oxidation in several steps", "lowest_path_found": [{"point": "the reactants' complex", "molecules": "GeSi₉H₁₆ + HO₂⁻ + 3 H₂O", "free_energy_at_25_C_kJ_per_mol": {"ωB97M-V": 38.0, "r²SCAN-D4": 39.4, "ωB97M-V in C-PCM": 38.3}, "energy_without_thermal_terms_by_ωB97M-V_kJ_per_mol": -35.5, "centre": "Ge8", "centre's_charge": -0.09, "centre's_neighbours": [{"atoms": "Ge8–Si10", "group": "SiH₂(Si), which leaves", "length_ang": 2.387, "bond_order": 0.98, "charge": 0.29}, {"atoms": "Ge8–Si7", "group": "SiH₂(Si)", "length_ang": 2.389, "bond_order": 0.99, "charge": 0.28, "angle_from_the_leaving_atom": 114}, {"atoms": "Ge8–Si9", "group": "SiH₂(Si)", "length_ang": 2.4, "bond_order": 0.98, "charge": 0.27, "angle_from_the_leaving_atom": 106}, {"atoms": "Ge8–H27", "group": "H", "length_ang": 1.549, "bond_order": 0.96, "charge": -0.04, "angle_from_the_leaving_atom": 111}]}, {"point": "saddle 1", "what": "Between the two ends of its descents, Si10–O12 forms.", "unstable_mode_per_cm": "45i", "that_mode_mostly_changes": ["Si10–O12"], "free_energy_at_25_C_kJ_per_mol": {"ωB97M-V": 56.3, "PBE0-D3(BJ)": 58.4, "r²SCAN-D4": 53.3}, "energy_without_thermal_terms_by_ωB97M-V_kJ_per_mol": -11.0, "centre": "Ge8", "centre's_charge": -0.13, "centre's_neighbours": [{"atoms": "Ge8–Si10", "group": "SiH₂(Si), which leaves", "length_ang": 2.415, "bond_order": 0.93, "charge": 0.33}, {"atoms": "Ge8–Si7", "group": "SiH₂(Si)", "length_ang": 2.396, "bond_order": 0.99, "charge": 0.27, "angle_from_the_leaving_atom": 110}, {"atoms": "Ge8–Si9", "group": "SiH₂(Si)", "length_ang": 2.393, "bond_order": 0.99, "charge": 0.27, "angle_from_the_leaving_atom": 113}, {"atoms": "Ge8–H27", "group": "H", "length_ang": 1.553, "bond_order": 0.96, "charge": -0.05, "angle_from_the_leaving_atom": 110}], "other_changing_bonds": [{"atoms": "Si10–O12", "length_ang": 2.897, "bond_order": 0.06}]}, {"point": "intermediate 1", "what": "an intermediate with the bond whole", "molecules": "GeSi₉H₁₇O₂⁻ + 3 H₂O", "free_energy_at_25_C_kJ_per_mol": {"ωB97M-V": 18.0, "PBE0-D3(BJ)": 23.3, "r²SCAN-D4": 18.0, "ωB97M-V in C-PCM": 8.9}, "energy_without_thermal_terms_by_ωB97M-V_kJ_per_mol": -57.1, "centre": "Ge8", "centre's_charge": -0.36, "centre's_neighbours": [{"atoms": "Ge8–Si10", "group": "SiH₂(O)(Si), which leaves", "length_ang": 2.878, "bond_order": 0.42, "charge": 0.69}, {"atoms": "Ge8–Si7", "group": "SiH₂(Si)", "length_ang": 2.419, "bond_order": 1.0, "charge": 0.23, "angle_from_the_leaving_atom": 120}, {"atoms": "Ge8–Si9", "group": "SiH₂(Si)", "length_ang": 2.418, "bond_order": 1.0, "charge": 0.23, "angle_from_the_leaving_atom": 123}, {"atoms": "Ge8–H27", "group": "H", "length_ang": 1.589, "bond_order": 0.95, "charge": -0.1, "angle_from_the_leaving_atom": 112}]}, {"point": "saddle 2", "what": "Between the two ends of its descents, Ge8–O12 forms, Ge8–Si10 breaks and O11–O12 breaks.", "unstable_mode_per_cm": "400i", "that_mode_mostly_changes": ["O11–O12", "Ge8–O12"], "free_energy_at_25_C_kJ_per_mol": {"ωB97M-V": 56.8, "PBE0-D3(BJ)": 51.5, "r²SCAN-D4": 22.3, "ωB97M-V in C-PCM": 50.1}, "energy_without_thermal_terms_by_ωB97M-V_kJ_per_mol": -13.3, "centre": "Ge8", "centre's_charge": -0.29, "centre's_neighbours": [{"atoms": "Ge8–Si10", "group": "SiH₂(O)(Si), which leaves", "length_ang": 2.888, "bond_order": 0.33, "charge": 0.74}, {"atoms": "Ge8–Si7", "group": "SiH₂(Si)", "length_ang": 2.408, "bond_order": 1.0, "charge": 0.23, "angle_from_the_leaving_atom": 120}, {"atoms": "Ge8–Si9", "group": "SiH₂(Si)", "length_ang": 2.421, "bond_order": 0.98, "charge": 0.23, "angle_from_the_leaving_atom": 112}, {"atoms": "Ge8–O12", "group": "O(O)(Si)", "length_ang": 2.68, "bond_order": 0.15, "charge": -0.56, "hydrogen_bonds_accepted": 1, "angle_from_the_leaving_atom": 36}, {"atoms": "Ge8–H27", "group": "H", "length_ang": 1.58, "bond_order": 0.95, "charge": -0.09, "angle_from_the_leaving_atom": 116}], "other_changing_bonds": [{"atoms": "O11–O12", "length_ang": 1.624, "bond_order": 0.84}]}, {"point": "the products' complex", "molecules": "GeSi₉H₁₇O₂⁻ + 3 H₂O", "free_energy_at_25_C_kJ_per_mol": {"ωB97M-V": -371.8, "PBE0-D3(BJ)": -354.0, "r²SCAN-D4": -370.3, "ωB97M-V in C-PCM": -372.3}, "energy_without_thermal_terms_by_ωB97M-V_kJ_per_mol": -443.5, "centre": "Ge8", "centre's_charge": 0.5, "centre's_neighbours": [{"atoms": "Ge8–Si10", "group": "SiH₂(O)(Si), which leaves", "length_ang": 4.832, "bond_order": 0, "charge": 0.89}, {"atoms": "Ge8–Si7", "group": "SiH₂(Si)", "length_ang": 2.403, "bond_order": 0.96, "charge": 0.24}, {"atoms": "Ge8–Si9", "group": "SiH₂(Si)", "length_ang": 2.393, "bond_order": 0.97, "charge": 0.25}, {"atoms": "Ge8–O12", "group": "OH", "length_ang": 1.826, "bond_order": 0.75, "charge": -0.86, "hydrogen_bonds_accepted": 1}, {"atoms": "Ge8–H27", "group": "H", "length_ang": 1.552, "bond_order": 0.93, "charge": -0.09}], "imaginary_modes_counted_as_real_per_cm": ["23i"]}], "barrier": {"at_25_C_kJ_per_mol": {"ωB97M-V": 56.8, "PBE0-D3(BJ)": 58.4, "r²SCAN-D4": 53.3, "LC-ωPBE-D3(BJ)": 95.1}, "range_over_the_methods_kJ_per_mol": 41.8, "that_range_as_percent_of_ωB97M-V's_barrier": 74, "by_ωB97M-V_it_runs": "from the separate reactants to saddle 2", "its_parts_by_ωB97M-V_kJ_per_mol": {"energy_in_a_vacuum": -121.6, "the_continuum": 108.3, "zero_point_energy": 8.9, "thermal_enthalpy": -2.4, "minus_T_times_entropy": 63.5}, "the_same_rise_by_the_structures'_B3LYP-D4_kJ_per_mol": 59.2}, "rates": [{"celsius": 25, "barrier_by_ωB97M-V_kJ_per_mol": 56.8, "log10_of_the_rate_per_second_with_1_mol_per_L_of_etchant": {"ωB97M-V": 2.8, "PBE0-D3(BJ)": 2.6, "r²SCAN-D4": 3.5, "LC-ωPBE-D3(BJ)": -3.9, "ωB97M-V in C-PCM": 1.8}, "log10_of_the_dilute_rate_constant_from_the_separate_reactants_by_ωB97M-V_L_per_mol_s": 2.8}, {"celsius": 80, "barrier_by_ωB97M-V_kJ_per_mol": 68.2, "log10_of_the_rate_per_second_with_1_mol_per_L_of_etchant": {"ωB97M-V": 2.8, "PBE0-D3(BJ)": 2.6, "r²SCAN-D4": 3.3, "LC-ωPBE-D3(BJ)": -2.9, "ωB97M-V in C-PCM": 1.9}}], "net_reaction": {"about": "That bond's reaction with the neutral reagent, between separate molecules in the continuum with no explicit water, each at 1 mol/L but for water, which is pure. The path's own products may differ from these, as by taking up water. Against eight measured equilibria, ωB97M-V's net reactions are 28 kJ/mol (109%) too favourable for the four in which HF replaces a borate's OH, and 6 (47%) off on average for the rest.", "smiles": "OO + [SiH2]1[SiH]2[SiH2][SiH]3[SiH2][SiH]1[SiH2][GeH]([SiH2]2)[SiH2]3 >> O + [O]1[SiH2][SiH]2[SiH2][SiH]3[SiH2][SiH]([SiH2]2)[SiH2][GeH]1[SiH2]3", "free_energy_at_25_C_kJ_per_mol": {"ωB97M-V": -394.4, "PBE0-D3(BJ)": -373.7, "r²SCAN-D4": -386.4, "ωB97M-V in C-PCM": -393.1}, "energy_without_thermal_terms_by_ωB97M-V_kJ_per_mol": -408.2}, "other_saddles_or_held_points": {"about": "These are the structures' own B3LYP-D4 energies, with no thermal terms, above the reactants' complex. None is on the paths above.", "list": [{"between": ["the products' complex", "an intermediate with the bond broken and nothing in its place"], "is_a_saddle": true, "energy_kJ_per_mol": 34.3, "changing_bonds_ang": ["Ge–O 2.66", "O–O 1.62"]}, {"between": ["the reactants' complex", "an intermediate with the bond whole"], "is_a_saddle": true, "energy_kJ_per_mol": 35.6, "changing_bonds_ang": ["Si–O 2.38", "O–H 1.10", "O–H 1.35"]}, {"between": ["an intermediate with the bond whole", "an intermediate with the bond broken and nothing in its place"], "is_a_saddle": true, "energy_kJ_per_mol": 40.8, "changing_bonds_ang": ["Ge–Si 2.62"]}]}, "starts_in_the_search": 9357, "series": ["MH–M′ in a ten-atom cage, as on a (111) face, in which what changes is the elements", "GeH–Si at a corner of a ten-atom cage cut from silicon and capped with H, as on a (111) face, with Si elsewhere with each etchant"], "structures_ang": {"the separate cluster": ["Si -2.567 -0.672 -0.520", "Si -1.834 0.407 1.433", "Si -0.253 -0.946 2.520", "Si 1.576 -1.367 1.109", "Si 0.819 -2.434 -0.840", "Si -0.755 -1.093 -1.952", "Si 0.247 0.939 -2.561", "Ge 1.016 2.061 -0.590", "Si -0.846 2.457 0.862", "Si 2.602 0.664 0.536", "H -3.572 0.178 -1.217", "H -3.229 -1.958 -0.161", "H -2.997 0.637 2.340", "H -0.886 -2.236 2.913", "H 0.215 -0.272 3.763", "H 2.552 -2.250 1.812", "H 0.198 -3.741 -0.484", "H 1.972 -2.709 -1.743", "H -1.241 -1.806 -3.170", "H -0.735 1.797 -3.280", "H 1.393 0.687 -3.479", "H 1.679 3.405 -0.975", "H -0.386 3.161 2.092", "H -1.841 3.330 0.180", "H 3.097 1.349 1.763", "H 3.772 0.412 -0.350"], "the reactants' complex": ["Si -2.081 -1.761 -2.442", "Si -1.475 0.261 -3.476", "Si 0.859 0.319 -3.745", "Si 1.923 0.131 -1.657", "Si 1.276 -1.932 -0.765", "Si -1.029 -1.962 -0.349", "Si -1.819 -0.189 0.958", "Ge -1.095 1.883 0.013", "Si -2.164 2.057 -2.129", "Si 1.247 2.003 -0.430", "O 1.307 -0.093 1.728", "O 2.751 -0.071 1.967", "O 0.038 -0.471 5.196", "O 0.684 -2.209 3.093", "O 0.589 1.672 3.473", "H -3.563 -1.807 -2.281", "H -1.693 -2.897 -3.325", "H -2.134 0.350 -4.813", "H 1.271 -0.798 -4.643", "H 1.246 1.594 -4.414", "H 3.400 0.161 -1.883", "H 1.479 -2.924 -1.869", "H 2.116 -2.407 0.360", "H -1.428 -3.268 0.255", "H -3.310 -0.208 0.883", "H -1.459 -0.316 2.390", "H -1.546 3.068 0.903", "H -3.646 2.028 -1.977", "H -1.806 3.345 -2.787", "H 2.098 2.309 0.749", "H 1.421 3.176 -1.345", "H 1.502 -2.716 3.199", "H 0.177 0.355 4.678", "H 0.839 0.998 2.742", "H 0.939 -1.407 2.513", "H 0.258 -1.175 4.543", "H -0.192 2.133 3.135", "H 3.020 0.768 1.555"], "saddle 1": ["Si -2.585 -3.048 1.537", "Si -0.342 -3.284 2.186", "Si 0.422 -1.245 3.058", "Si 0.227 0.505 1.501", "Si -2.025 0.673 0.856", "Si -2.796 -1.344 -0.064", "Si -1.493 -1.877 -1.939", "Ge 0.802 -2.044 -1.273", "Si 0.962 -3.827 0.315", "Si 1.544 0.077 -0.388", "O 3.377 3.277 -0.544", "O 2.451 2.699 0.443", "O 2.087 3.165 -3.050", "O 0.392 4.104 0.183", "O -0.516 3.295 -2.186", "H -3.086 -4.334 0.974", "H -3.420 -2.724 2.728", "H -0.236 -4.347 3.229", "H -0.366 -0.900 4.276", "H 1.846 -1.389 3.477", "H 0.615 1.763 2.196", "H -2.186 1.764 -0.146", "H -2.857 1.027 2.041", "H -4.232 -1.200 -0.447", "H -1.972 -3.154 -2.540", "H -1.649 -0.812 -2.971", "H 1.637 -2.429 -2.524", "H 2.379 -4.021 0.735", "H 0.492 -5.109 -0.281", "H 2.988 -0.082 -0.088", "H 1.316 1.024 -1.500", "H 1.127 3.198 -2.811", "H 2.258 4.001 -3.510", "H 2.902 3.182 -1.402", "H -0.175 3.927 0.947", "H 1.260 3.506 0.325", "H -0.258 3.574 -1.260", "H -0.892 2.408 -2.084"], "intermediate 1": ["Si -2.620 -3.027 1.665", "Si -0.360 -3.280 2.245", "Si 0.476 -1.182 2.880", "Si 0.134 0.535 1.310", "Si -2.043 0.515 0.422", "Si -2.820 -1.610 -0.195", "Si -1.431 -2.348 -1.931", "Ge 0.833 -2.058 -1.130", "Si 0.886 -3.948 0.378", "Si 1.754 0.565 -0.386", "O 3.386 2.629 -0.848", "O 2.319 2.199 0.050", "O 1.975 3.675 -2.897", "O 0.696 4.325 0.529", "O -0.549 3.857 -1.850", "H -3.208 -4.361 1.347", "H -3.393 -2.479 2.818", "H -0.257 -4.207 3.414", "H -0.167 -0.748 4.156", "H 1.938 -1.291 3.158", "H 0.213 1.803 2.107", "H -2.082 1.419 -0.766", "H -2.955 1.117 1.439", "H -4.263 -1.500 -0.572", "H -1.858 -3.723 -2.342", "H -1.723 -1.476 -3.112", "H 1.644 -2.651 -2.362", "H 2.271 -4.239 0.866", "H 0.359 -5.258 -0.119", "H 3.032 -0.167 -0.222", "H 1.363 0.833 -1.791", "H 1.036 3.736 -2.584", "H 2.230 4.588 -3.102", "H 2.879 3.044 -1.602", "H 0.198 4.130 1.337", "H 1.312 3.556 0.420", "H -0.221 4.034 -0.932", "H -0.985 2.993 -1.796"], "saddle 2": ["Si -0.022 -0.499 -3.917", "Si -1.927 0.685 -3.226", "Si -3.255 -0.783 -1.972", "Si -2.146 -1.616 -0.078", "Si -0.083 -2.558 -0.700", "Si 1.239 -1.168 -2.054", "Si 1.848 0.739 -0.836", "Ge -0.182 1.620 0.115", "Si -1.329 2.474 -1.839", "Si -1.899 -0.087 1.690", "O -0.094 -0.842 3.625", "O -0.305 0.090 2.312", "O 2.399 -1.699 2.786", "O 1.216 2.070 3.464", "O 3.590 0.763 3.050", "H 0.817 0.359 -4.804", "H -0.432 -1.686 -4.722", "H -2.693 1.130 -4.430", "H -4.510 -0.096 -1.548", "H -3.665 -1.936 -2.827", "H -2.980 -2.765 0.407", "H -0.347 -3.833 -1.430", "H 0.686 -2.922 0.526", "H 2.421 -1.951 -2.527", "H 2.809 0.324 0.228", "H 2.611 1.653 -1.742", "H 0.293 2.962 0.800", "H -0.546 3.465 -2.641", "H -2.591 3.176 -1.453", "H -2.829 1.076 1.582", "H -2.510 -0.831 2.845", "H 0.792 -1.190 3.351", "H 2.885 -0.838 2.829", "H 2.296 -1.883 1.840", "H 1.155 2.849 2.890", "H 0.604 1.419 3.046", "H 2.767 1.298 3.186", "H 3.914 1.029 2.176"], "the products' complex": ["Si 3.679 -0.652 -1.093", "Si 2.231 0.539 -2.502", "Si 1.257 2.409 -1.448", "Si 0.914 2.373 0.887", "Si 2.233 0.809 2.040", "Si 2.572 -1.209 0.899", "Si 0.642 -2.471 0.463", "Ge -0.686 -1.681 -1.377", "Si 0.619 -0.985 -3.257", "Si -1.311 2.069 1.607", "O -1.763 0.519 1.549", "O -1.631 -0.177 -0.951", "O -1.396 -0.875 3.775", "O -4.405 -0.021 1.355", "O -4.263 -0.329 -1.491", "H 4.155 -1.874 -1.800", "H 4.874 0.173 -0.759", "H 2.999 1.043 -3.679", "H 2.166 3.556 -1.738", "H -0.032 2.713 -2.131", "H 1.373 3.720 1.352", "H 1.620 0.548 3.373", "H 3.594 1.369 2.290", "H 3.474 -2.064 1.729", "H -0.194 -2.619 1.685", "H 1.085 -3.835 0.055", "H -1.751 -2.748 -1.747", "H 1.285 -2.165 -3.874", "H -0.277 -0.369 -4.274", "H -1.352 2.622 3.000", "H -2.199 2.960 0.793", "H -1.657 0.027 0.040", "H -1.510 -0.368 2.918", "H -0.690 -1.511 3.591", "H -3.439 0.191 1.468", "H -4.494 -0.154 0.388", "H -3.277 -0.295 -1.359", "H -4.444 -1.238 -1.775"]}, "run_times": ["search by a learned potential (OrbMol-v2) plus a model of solvation (38 atoms): 1,139 s on 32 vCPUs (AMD EPYC).", "convergence of saddles, with the descents to their ends, by B3LYP-D4 in C-PCM water, in PySCF, 5 runs (38 atoms): 1,097 to 2,680 s each on 32 vCPUs (AMD EPYC).", "relaxation of the lowest candidates by B3LYP-D4 in C-PCM water, in PySCF, 4 runs (38 atoms): 315 to 1,972 s each on 32 vCPUs (AMD EPYC, Intel Xeon).", "vibrations by B3LYP-D4 in C-PCM water, in PySCF, 12 runs (26 to 38 atoms): 973 to 2,258 s each on 32 vCPUs (AMD EPYC, Intel Xeon).", "def2-TZVPD single points in PySCF, in four functionals in SMD water, and in ωB97M-V also in C-PCM and a vacuum, 8 runs (38 atoms): 836 to 1,475 s each on 16 vCPUs (AMD EPYC, Intel Xeon).", "search by a learned potential (OrbMol-v2) plus a model of solvation, 3 runs (12 to 27 atoms): 35 to 329 s each on 16 vCPUs (AMD EPYC).", "relaxation of the lowest candidates by B3LYP-D4 in C-PCM water, in PySCF, 2 runs (26 to 27 atoms): 82 to 93 s each on 16 vCPUs (AMD EPYC).", "relaxation of the lowest candidates by B3LYP-D4 in C-PCM water, in PySCF, 3 runs (3 to 12 atoms): 17 to 139 s each on 4 vCPUs (AMD EPYC).", "vibrations by B3LYP-D4 in C-PCM water, in PySCF, 3 runs (3 to 12 atoms): 7 to 170 s each on 4 vCPUs (AMD EPYC).", "search by a learned potential (OrbMol-v2) plus a model of solvation, 2 runs (3 to 4 atoms): 10 to 60 s each on 4 vCPUs (AMD EPYC).", "def2-TZVPD single points in PySCF, in four functionals in SMD water, and in ωB97M-V also in C-PCM and a vacuum, 2 runs (26 to 27 atoms): 538 to 585 s each on 8 vCPUs (AMD EPYC).", "def2-TZVPD single points in PySCF, in four functionals in SMD water, and in ωB97M-V also in C-PCM and a vacuum, 3 runs (3 to 12 atoms): 18 to 158 s each on 4 vCPUs (AMD EPYC, Intel Xeon)."]}